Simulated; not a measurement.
{"formula": "Sr2CuO2Cl2", "space_group": "I4/mmm", "property": "magnetic ground state among collinear orders", "method": {"name": "r²SCAN+U (U = 3 eV on Cu)", "program": "dft", "known_error": "It can choose the wrong order, or give one to a crystal that really has none, and on three antiferromagnets of divalent Cu in our tests, r²SCAN with a U made the strongest coupling 1.3 to 1.9 times the measured one. Its competing phases and elements may have used one too. Put on one zero, their energies agreed within 0.13 meV per atom in nine of ten, but about one magnetic run in fifty ended in another state."}, "notes": ["The moments are spins alone, and a site's is that within a sphere whose radius is about 0.4 of its atom's shortest bond.", "In our tests on ten oxides and oxychlorides of divalent Cu, the gap in r²SCAN with a U missed measured ones by 0.4 eV on average, and was from 1.0 too narrow to 0.4 too wide."], "caution": "Some of these results are doubtful; see the notes after them.", "values": {"magnetic_order": "antiferromagnetic", "kind_of_order_is_decided_in_this_method": true, "net_moment_μB_per_formula_unit": 0.0, "site_moments_μB": {"Cu": [0.58, -0.58]}, "list_of_orders": [{"order": "the ground state's order (spins opposed in all of the Cu–Cu pairs at 3.98 Å and half at 8.34 Å)", "energy_meV_per_magnetic_atom": -165}, {"order": "spins opposed in half of the Cu–Cu pairs at 3.98 Å and half at 8.34 Å", "energy_meV_per_magnetic_atom": -75}, {"order": "spins opposed in none of the Cu–Cu pairs at 3.98 Å and all at 8.34 Å", "energy_meV_per_magnetic_atom": 0.0}, {"order": "parallel spins", "energy_meV_per_magnetic_atom": 0}]}, "structure": {"cell": {"a": 3.97, "c": 15.723}, "sites": [["Sr", "4e", 0, 0, 0.3933], ["Cu", "2a", 0, 0, 0], ["O", "4c", 0, 0.5, 0], ["Cl", "4e", 0, 0, 0.1821]], "relaxed_in": "r²SCAN+U (U = 3 eV on Cu)", "starting_structure": "a measured one from the Crystallography Open Database"}, "measured": ["The measured magnetic order is antiferromagnetic, with collinear moments, down to 10 K (quoted by Boulanger et al., Nature Communications, 2020).", "The measured ordered moment of its Cu atoms is 0.34 μB, at a low temperature, by neutron scattering (quoted by Tranquada, arXiv:cond-mat/0512115, 2005).", "A real order can be non-collinear, or repeat over a longer distance than any of the few arrangements that are calculated.", "An ordered moment that is measured by neutrons includes the orbital part, and in an antiferromagnet is lowered by zero-point fluctuations of the spins, while a calculated one is the spin within a sphere."], "ground_state": {"method": "r²SCAN+U", "program": "dft", "energy_above_hull_meV_per_atom": 0}, "notes_on_the_results": {"notes": ["By their coarse meshes of k-points, the list's energies can be several meV off.", "Spins are opposed in all of the Cu–Cu pairs at 3.97 Å and in none at 5.61 Å. The spins form alternating (110) layers, 2.8 Å apart. The pairs that O bridges at over 140° are Cu–O–Cu at 3.97 Å (180°), all opposed.", "This is the lowest state found from five collinear starts. The list's distances and energies, per Cu, are from rougher runs with fewer k-points, on the structure relaxed from parallel spins. With the two compared states relaxed and with the full k-points, this state lies 167 meV per Cu below parallel spins. The list leaves out the state without moments, which lies at +52. In the list, the states at 0.0 and 0 are metals.", "The electrons with a U may settle in several states, and this is the lowest that a search found in this cell."]}}